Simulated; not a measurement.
{"formula": "Sc4Cu3Ag", "space_group": "Pmmm", "property": "relaxed structure and formation energy", "method": {"name": "r²SCAN", "program": "dft", "known_error": "On alloys and other crystals with few anions or none in our tests, it missed measured formation enthalpies by 0.05 eV per atom and volumes by 1.5% on average. Its competing phases and elements may have used any of our builds. Put on one zero, their energies agreed within 0.13 meV per atom in nine of ten, but about one magnetic run in fifty ended in another state."}, "notes": ["A learned potential took the relaxation's first steps, and DFT finished it. No distortion of lower symmetry was looked for, except any that an order of spins or orbitals brings, so the crystal may be unstable against one.", "The hull is built from a list of measured and predicted phases of these elements, in the same method. Most of those were relaxed by a learned potential and then loosely by DFT, which in a few left the potential's cell as it was.", "In our tests the cohesive energies of 22 transition metals missed by 0.4 eV per atom on average, and a compound carries its elements' errors in proportion.", "The states at the Fermi level are averaged over about 0.1 eV.", "A label such as Sc1 counts that element's sites, in the structure's order.", "The formation energy is relative to hcp Sc (ferromagnetic in r²SCAN, unlike the real metal; the moments lower that metal by about 40 meV per Sc atom), fcc Cu and fcc Ag."], "caution": "Some of these results are doubtful; see the notes after them.", "values": {"formation_energy_eV_per_atom": -0.255, "energy_above_hull_meV_per_atom": 14, "cohesive_energy_eV_per_atom": 4.09, "band_gap_eV": 0.0, "states_at_fermi_level_per_eV_per_atom": 0.64, "unenhanced_sommerfeld_coefficient_mJ_per_K2_per_mol_of_atoms": 1.52, "density_g_per_cm3": 5.6, "volume_Å3_per_atom": 17.72, "magnetic_order": "none", "dimensions_of_bonding": 3, "is_polar": false, "nearest_neighbours_Å": {"Sc–Cu": 2.76, "Sc–Ag": 2.85}, "neighbours": {"Sc1": "8 Cu (4 at 2.83 and 4 at 2.85 Å) and 6 Sc (4 at 3.21 and 2 at 3.29 Å)", "Sc2": "4 Cu at 2.85 Å, 4 Ag at 2.85 Å and 6 Sc (2 at 3.29 and 4 at 3.36 Å)", "Sc3": "6 Cu (2 at 2.76 and 4 at 2.85 Å), 2 Ag at 2.92 Å and 6 Sc (2 at 3.21, 2 at 3.29 and 2 at 3.36 Å)", "Cu1": "8 Sc (4 at 2.76 and 4 at 2.85 Å) and 6 Cu (4 at 3.28 and 2 at 3.29 Å)", "Cu2": "8 Sc (2 at 2.83 and 6 at 2.85 Å), 4 Cu (2 at 3.28 and 2 at 3.29 Å) and 2 Ag at 3.29 Å", "Ag": "8 Sc (4 at 2.85 and 4 at 2.92 Å), 4 Cu at 3.29 Å and 2 Ag at 3.29 Å"}, "lowest_mixture_of_other_formulas": [{"formula": "ScCu", "space_group": "Pm-3m", "share_of_atoms": 0.75, "formation_energy_eV_per_atom": -0.27, "structure_is_from": "the Materials Project"}, {"formula": "ScAg", "space_group": "Pm-3m", "share_of_atoms": 0.25, "formation_energy_eV_per_atom": -0.266, "structure_is_from": "the Materials Project"}], "energy_above_that_mixture_meV_per_atom": 14}, "structure": {"cell": {"a": 3.291, "b": 4.652, "c": 9.26}, "sites": [["Sc", "1a", 0, 0, 0], ["Sc", "1c", 0, 0, 0.5], ["Sc", "2r", 0, 0.5, 0.2389], ["Cu", "1f", 0.5, 0.5, 0], ["Cu", "2s", 0.5, 0, 0.2492], ["Ag", "1h", 0.5, 0.5, 0.5]], "relaxed_in": "r²SCAN", "before_relaxation": {"source": "a calculated one from the Alexandria database", "space_group": "Pmmm", "cell": {"a": 3.287, "b": 4.701, "c": 9.368}, "sites": [["Sc", "1a", 0, 0, 0], ["Sc", "1c", 0, 0, 0.5], ["Sc", "2r", 0, 0.5, 0.239], ["Cu", "1f", 0.5, 0.5, 0], ["Cu", "2s", 0.5, 0, 0.2489], ["Ag", "1h", 0.5, 0.5, 0.5]]}}, "notes_on_the_results": {"notes": ["Another structure of this formula, one built by analogy with a form of Sc₄PdCu₃, in space group P4/mmm, lies 11 meV per atom below the crystal. That structure has a formation energy of −0.266 eV per atom and 17.7 Å³ per atom, and is listed with 8 atoms in its primitive cell. On its own mesh of k-points, that structure's gap is zero in r²SCAN.", "The relaxed crystal is itself among the listed phases, one from Alexandria.", "No lower state came from starting with parallel or opposed spins."]}, "run_times": {"relaxation_and_ground_state": ["The learned potential PET-MAD, first guess at the structure, which DFT may not use (8 atoms): 10 s on 4 vCPUs (Intel Xeon).", "r²SCAN single point, 10 runs (8 atoms): from 9 s (216 k-points, light settings) to 28 s (216 k-points, spin-polarised, light settings) on 4 vCPUs (AMD EPYC), summing to 3.0 min.", "r²SCAN single point, 2 runs (16 atoms, 108 k-points, spin-polarised, light settings): 10 s each on 16 vCPUs (AMD EPYC).", "r²SCAN relaxation, 2 runs (8 atoms, 4 steps): 8 s (252 k-points) and 12 s (616 k-points) on 16 vCPUs (AMD EPYC).", "r²SCAN single point with band energies (8 atoms, 288 k-points, bands at 269 k-points): 10 s on 16 vCPUs (AMD EPYC).", "Together these used 26 vCPU-minutes."]}}